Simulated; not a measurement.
{"film": "amorphous Ga–Zn oxide (Ga:Zn = 1:1)", "defect": "two H in an oxygen vacancy", "method": "Plane-wave PAW DFT in VASP 6.6.1, with the potentials In_d, Ga_d_GW, Zn, O and H, at 450 eV, in a periodic amorphous cell of about 72 metal atoms, made self-consistent at the one k-point (¼, ¼, ¼). Each run begins with a rough one in PBEsol, which in a charged cell gives a BRMIX warning, as it starts from neutral atoms. Every run is a single point at a structure that r²SCAN relaxed in our DFT code, in a cell that a learned potential had quenched. A defect's structure is a minimum from a search about one site. It needn't be the lowest there, nor its charge the stable one. The cell has one defect for about 100 O, and a uniform background cancels any charge. Its O are matched to the perfect film's by the least movement, which also names any vacant site, and a distance from the defect is from the nearest of that site and its H. r²SCAN and LAK are meta-GGAs, and HSE06 is a screened hybrid. A shift is a core electron's binding energy, as XPS sees it, less its element's mean in the perfect cell. An initial-state shift has no hole, and is that of the depth of r²SCAN's 1s level, for the metals too. A shift with the hole comes from the cost in total energy of taking an electron from one atom's O 1s, In 3d, Ga 2p or Zn 2p shell and out of the cell, while the valence electrons relax, without spin, and the atoms and the other core electrons are held. That cost less the 1s level's depth is set against its mean over eight O, or two atoms of that metal, drawn at random from the perfect cell, and the difference is added to the initial-state shift. A defect's cell is aligned with the perfect one on the levels of the half of the atoms that lie furthest from the defect. The atoms described are any hydroxyl's O, the nearest metal to any H on metal and, where electrons are trapped, the nearby metal or pair of metals whose spheres gain most s electrons in r²SCAN. Beside an H, those must also match the metals that hold the electrons in our DFT code. If that leaves no O or no metal, the most changed one is added, which is that within 4 Å whose 1s level the defect moves most, up or down. In, Ga and Zn count as bonded to O within 2.65, 2.35 and 2.5 Å, and to H within 2.45, 2.2 and 2.25, and H to O within 1.3.", "film's_making": "The film is modelled by 8 cubic, periodic and stoichiometric cells of 162 atoms, with no surface and no hydrogen of their own. A learned potential cooled each from a melt, at 10 K/ps from 1,900 to 700 K, at no pressure. r²SCAN relaxed the cells to zero pressure, though a cube keeps a shear stress of about 1 GPa, and aged them: it put a vacancy (neutral, and +2) or a proton at each O, or a hydride beside each metal atom, relaxed, undid that and relaxed again, and kept any form that was over 0.04 eV lower with no O–O or metal–metal bond. A wider search can still find lower ones. A sputtered or ALD film isn't made so, and its structure may differ.", "known_errors": "An initial-state shift can have the wrong sign beside a defect: in our first 450 or so defects, r²SCAN's hole added 0.4 to 1.0 eV at a hydroxyl, and took 0.3 to 1.0 eV from a metal with trapped electrons, 0.2 ± 0.1 from a hydride's metal and 0.1 ± 0.2 from an O beside a vacancy. Beside a charged defect that was alone, with no free carriers, the shifts would be roughly 0.2 eV higher for each positive charge and lower for each negative one, which can be 100% of them, and that isn't added. The few drawn atoms leave the zero of the shifts with a hole unsure by about 0.04 eV, or 8% of a shift of 0.5 eV. In five defects' cells, a cutoff of 600 eV or four k-points moved r²SCAN's shifts by at most 0.01 eV, or 2% of their mean size. Between gases, such shifts were within about 5% of those of PySCF with all electrons, though each metal had only two or three gases. No larger cell was tried, and no second code has repeated a film.", "lab_check": "Against hydroxyls' measured O 1s shifts in eight crystalline hydroxides and oxyhydroxides, r²SCAN's were 14% (0.16 eV) off on average, mostly too small, which passes our bar of 25%. LAK's and HSE06's were 12% off. In amorphous InGaZnO₄, ZnGa₂O₄ and ZnAl₂O₄, seven separations of O 1s from a metal's line, less the same in that metal's own oxide, were 92% (0.23 eV) off in r²SCAN, which misses that bar, though the sources themselves scatter by 0.1 to 0.3 eV. The shifts of metal–metal bonds in GaSe and InSe had the right sign and were 33% too small, but are too few for a test. No shift at a vacancy or a hydride was checked.", "series": "XPS shifts: pairs of H in oxygen vacancies in amorphous Ga–Zn oxide (Ga:Zn = 1:1)", "cell": {"name": "cell 3, site 78", "atoms_with_no_defect": "Ga36 Zn36 O90", "side_Å": 12.71, "film's_density_g/cm³": 5.17}, "charge": "0", "hydrogen_is": "two H on metals", "metals_about_the_vacant_site_in_the_perfect_film": "GaZn2", "atoms_within_4_Å_of_the_defect_or_described_below,_by_their_numbers_in_this_cell,_xyz_in_Å": "the vacant site: 1.19 1.36 0.85; H 161: 0.00 0.00 0.00; H 162: 1.45 1.67 0.67; Ga 19: 0.53 2.99 0.61; Zn 43: -1.03 -1.28 -0.47; Zn 56: -0.39 0.21 1.72; Zn 46: 2.51 0.69 -0.43; O 155: -1.04 -1.62 1.59; O 114: 0.54 0.82 3.39; O 105: 3.12 3.19 2.32; O 121: 1.48 4.38 -0.06; Zn 69: 1.70 2.42 3.42; O 98: 0.22 3.50 2.45; O 128: 3.45 2.19 -1.38; O 90: 1.81 0.39 -2.26; O 104: -1.06 2.89 -0.28; O 138: -2.85 -0.85 -0.92; O 86: -1.87 1.50 2.00; O 94: 3.51 -0.71 0.34; O 132: -0.35 -2.25 -2.21; Zn 38: 1.32 -1.37 -2.64; O 140: 1.89 -2.51 -1.07; Zn 47: 3.06 4.66 1.07; Ga 20: 4.71 2.35 2.36; Zn 68: 0.12 -2.83 2.54; Ga 2: -1.54 3.08 2.91; O 160: 4.56 0.60 2.88; Ga 11: -2.79 2.81 0.39", "atoms": [{"line": "O 1s of atom 114", "is": "the most changed O within 4 Å", "neighbours_(and_how_many_O_each_metal_has)": "Ga at 1.84 Å (4 O), Zn at 1.98 Å (4 O), Zn at 2.01 Å (3 O)", "from_the_defect_Å": 2.67, "in_the_perfect_film": "Ga at 1.81 Å (4 O), Zn at 1.94 Å (4 O), Zn at 2.03 Å (4 O)", "moved_from_there_Å": 0.24, "initial-state_shift_in_r²SCAN_eV": 0.03, "of_which_the_change_from_the_perfect_film_eV": 0.44, "shift_with_the_hole_eV": {"r²SCAN": -0.19, "LAK": -0.17, "HSE06": -0.2}}, {"line": "Zn 2p of atom 43", "is": "the nearest metal to an H on metal", "neighbours": "O at 1.92, 2.09 and 2.11 Å; H at 1.71 Å; nearest metal Zn at 2.72 Å", "from_the_defect_Å": 1.71, "in_the_perfect_film": "O at 1.90, 1.93, 2.04 and 2.29 Å; nearest metal Ga at 2.84 Å", "moved_from_there_Å": 0.65, "initial-state_shift_in_r²SCAN_eV": 0.2, "of_which_the_change_from_the_perfect_film_eV": 0.3, "shift_with_the_hole_eV": {"r²SCAN": 0.07, "LAK": 0.04, "HSE06": 0.04}}, {"line": "Ga 2p of atom 19", "is": "the nearest metal to an H on metal", "neighbours": "O at 1.81, 1.83 and 1.94 Å; H at 1.61 Å; nearest metal Ga at 3.05 Å", "from_the_defect_Å": 1.61, "in_the_perfect_film": "O at 1.79, 1.82, 1.83 and 1.96 Å; nearest metal Zn at 2.99 Å", "moved_from_there_Å": 0.06, "initial-state_shift_in_r²SCAN_eV": 0.47, "of_which_the_change_from_the_perfect_film_eV": 0.72, "shift_with_the_hole_eV": {"r²SCAN": 0.31, "LAK": 0.27, "HSE06": 0.33}}], "other_atoms_within_4_Å": {"columns": "the atom (and its neighbours), its distance from the defect in Å, its initial-state shift in r²SCAN, and the change in that from the perfect film, in eV", "rows": ["Zn 56 (3 O and 1 H, was 4 O) 1.77 0.34 0.91", "Zn 46 (3 O and 1 H, was 4 O) 1.82 0.36 1.17", "O 155 (Zn4, was Zn3) 2.50 -0.63 0.17", "O 105 (GaZn2) 2.80 -0.27 0.06", "O 121 (Ga2Zn) 2.80 -0.12 -0.07", "Zn 69 (4 O) 2.82 0.38 0.28", "O 98 (Ga2Zn2) 2.84 0.81 0.28", "O 128 (Ga2Zn) 2.91 -0.34 0.23", "O 90 (GaZn2) 2.92 -0.50 0.25", "O 104 (Ga2Zn) 2.95 0.11 0.24", "O 138 (GaZn2) 3.11 -0.49 -0.07", "O 86 (Ga2Zn2) 3.12 0.04 0.17", "O 94 (GaZn2) 3.15 -0.61 0.34", "O 132 (GaZn3) 3.17 -0.25 0.08", "Zn 38 (4 O) 3.25 -0.41 0.21", "O 140 (Ga2Zn) 3.32 -0.68 0.12", "Zn 47 (4 O) 3.42 -0.16 0.03", "Ga 20 (4 O) 3.74 -0.29 0.02", "Zn 68 (4 O) 3.80 -0.17 0.40", "Ga 2 (4 O) 3.82 0.40 0.16", "O 160 (GaZn2) 3.97 -0.06 -0.12", "Ga 11 (5 O) 3.97 0.35 0.13"]}, "initial-state_shifts_in_r²SCAN_of_the_cell's_89_O": {"mean_change_from_the_perfect_film_of_the_14_within_4_Å_eV": 0.15, "greatest_eV": {"here": 1.16, "at_the_same_sites_in_the_perfect_film": 1.06}, "number_over_+0.8_eV": {"here": 6, "at_the_same_sites_in_the_perfect_film": 5}}, "mean_seconds_for_one_hole_on_16_vCPUs,_with_the_last_two_starting_from_r²SCAN's_orbitals": {"the start in PBEsol": 247, "r²SCAN": 339, "LAK": 344, "HSE06": 2741}, "run_times": ["r²SCAN ground state, with core levels and field gradients, in VASP, 2 runs (162 to 163 atoms): 385 to 702 s each on 16 vCPUs (Intel Xeon).", "single points with a core hole in r²SCAN, then LAK, then HSE06, in VASP, 3 runs (163 atoms): 3,104 to 3,997 s each on 16 vCPUs (AMD EPYC).", "LAK ground state, with core levels and field gradients, in VASP (163 atoms): 757 s on 16 vCPUs (Intel Xeon).", "HSE06 ground state, with core levels and field gradients, in VASP (163 atoms): 3,598 s on 16 vCPUs (Intel Xeon)."]}